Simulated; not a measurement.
{"formula": "Hf2ON2", "space_group": "P1", "property": "orbital make-up of the electronic states", "method": {"name": "r²SCAN, with Löwdin's projections of the states", "program": "our DFT code", "known_error": "In our tests on 61 crystals, our DFT code and VASP agreed within 0.05 eV on a centre and 1 point on a share nine times in ten, but another choice of orbitals often changes a share by 10 to 60% of itself, and typically moves a centre by 0.1 eV, or by 0.3 for an early metal's d and 0.7 for a metal's p."}, "notes": ["Our DFT code projects the states on free atoms' orbitals, made orthogonal by Löwdin's method, and our own script averages over energy, so counts and shares are approximate.", "A shell's centre is the mean energy of the middle 80% of its filled states, over all its element's atoms, and its marks are the means around their 10% and 90% points. Its count includes its share of the bonds, so a formally empty shell has one too.", "What a shell has below the lowest energy that is counted, as in the 2s bands of N, O and F, is left out, so its count can be short.", "Energies are from the valence-band top, and states are counted down to −12 eV. A shell may have gaps between its marks, so its centre is a mean and needn't be a level. Weight in a distant band can pull a mark far out, and the centre too.", "The shares of the highest filled and the lowest empty state are means over any states that are degenerate with them. Those within 0.3 eV can differ, since a flatter band nearby can outweigh that state.", "The rest of the states lies in shells that aren't named, such as most elements' outer s, or in no orbital, as between the atoms. Most metals' empty p shells aren't projected on, so their neighbours' counts and shares take in part of that weight.", "These states are calculated without spin–orbit coupling, which would split Hf 5d.", "The remaining notes are on the crystal's structure and ground state.", "The gap in r²SCAN is typically 20 to 30% too narrow, by our tests."], "caution": "The crystal's structure or ground state is in some doubt; see the notes after the results.", "structure": {"cell": {"a": 8.692, "b": 8.699, "c": 8.705, "alpha": 109.37, "beta": 109.43, "gamma": 109.49}, "sites": [["Hf", "1a", 0, 0, 0], ["Hf", "1a", 0.004, 0.5056, 0.4976], ["Hf", "1a", 0.0392, 0.2836, 0.8261], ["Hf", "1a", 0.2161, 0.2498, 0.5337], ["Hf", "1a", 0.2348, 0.5273, 0.2793], ["Hf", "1a", 0.2521, 0.0325, 0.7731], ["Hf", "1a", 0.2779, 0.8137, 0.0359], ["Hf", "1a", 0.4586, 0.7832, 0.7499], ["Hf", "1a", 0.4927, 0.5639, 0.0685], ["Hf", "1a", 0.5048, 0.0689, 0.5698], ["Hf", "1a", 0.5454, 0.28, 0.3184], ["Hf", "1a", 0.7282, 0.754, 0.5351], ["Hf", "1a", 0.7534, 0.0337, 0.285], ["Hf", "1a", 0.7649, 0.534, 0.7853], ["Hf", "1a", 0.7865, 0.3151, 0.0321], ["Hf", "1a", 0.9709, 0.7928, 0.2543], ["O", "1a", 0.2861, 0.0893, 0.0632], ["O", "1a", 0.4735, 0.4806, 0.2675], ["O", "1a", 0.4802, 0.3078, 0.5491], ["O", "1a", 0.4974, 0.8058, 0.5146], ["O", "1a", 0.5319, 0.7943, 0.0097], ["O", "1a", 0.7027, 0.5218, 0.0054], ["O", "1a", 0.7134, 0.773, 0.8], ["O", "1a", 0.9768, 0.2681, 0.5551], ["N", "1a", 0.0138, 0.2634, 0.0581], ["N", "1a", 0.021, 0.7625, 0.0194], ["N", "1a", 0.0232, 0.5809, 0.2951], ["N", "1a", 0.2077, 0.7619, 0.7576], ["N", "1a", 0.2212, 0.9895, 0.5104], ["N", "1a", 0.2483, 0.5727, 0.0514], ["N", "1a", 0.2658, 0.5002, 0.5227], ["N", "1a", 0.2999, 0.308, 0.8179], ["N", "1a", 0.51, 0.0209, 0.3167], ["N", "1a", 0.5254, 0.0635, 0.8273], ["N", "1a", 0.7385, 0.259, 0.2385], ["N", "1a", 0.7564, 0.7999, 0.3241], ["N", "1a", 0.788, 0.2998, 0.7691], ["N", "1a", 0.7916, 0.5457, 0.5559], ["N", "1a", 0.9778, 0.9974, 0.7408], ["N", "1a", 0.9888, 0.0499, 0.2514]], "relaxed_in": "r²SCAN", "starting_structure": "a calculated one from the Materials Project"}, "values": {"filled_shells": {"Hf 5d": {"electrons_per_atom": 1.9, "centre_eV": -3.44, "lower_mark_eV": -5.4, "upper_mark_eV": -1.3}, "O 2p": {"electrons_per_atom": 5.0, "centre_eV": -4.28, "lower_mark_eV": -5.6, "upper_mark_eV": -1.9}, "N 2p": {"electrons_per_atom": 4.2, "centre_eV": -2.27, "lower_mark_eV": -4.3, "upper_mark_eV": -0.6}}, "shares_within_0.3_eV_of_the_valence_band_top_percent": {"N 2p": 81, "Hf 5d": 9, "O 2p": 5, "the rest": 5}, "shares_within_0.3_eV_of_the_conduction_band_bottom_percent": {"Hf 5d": 89, "N 2p": 6, "O 2p": 2, "the rest": 3}, "shares_of_the_highest_filled_state_percent": {"N 2p": 88, "Hf 5d": 6, "O 2p": 2, "the rest": 4}, "shares_of_the_lowest_empty_state_percent": {"Hf 5d": 91, "N 2p": 5, "O 2p": 2, "the rest": 2}}, "ground_state": {"method": "r²SCAN", "program": "our DFT code", "energy_above_hull_meV_per_atom": 7, "magnetic_order": "none"}, "notes_on_the_results": {"notes": ["The remaining notes are on the crystal's structure and ground state.", "The crystal lies 7 meV per atom above another structure of this formula, one from the Materials Project in space group P1 too but with its atoms arranged differently."]}, "run_times": {"this_property": ["Our DFT code, r²SCAN single point with density of states (40 atoms, 4×4×4 k-mesh, 8×8×8 k-mesh for the density of states): 20 min on 16 vCPUs (Intel Xeon)."]}}